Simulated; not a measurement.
{"formula": "Mg3In2Bi", "space_group": "P4/mmm", "property": "orbital make-up of the electronic states", "method": {"name": "r²SCAN, with Löwdin's projections of the states", "program": "our DFT code", "known_error": "In our tests on 61 crystals, our DFT code and VASP agreed within 0.05 eV on a centre and 1 point on a share nine times in ten, but another choice of orbitals often changes a share by 10 to 60% of itself, and typically moves a centre by 0.1 eV, or by 0.3 for an early metal's d and 0.7 for a metal's p."}, "notes": ["Our DFT code projects the states on free atoms' orbitals, made orthogonal by Löwdin's method, and our own script averages over energy, so counts and shares are approximate.", "A shell's centre is the mean energy of the middle 80% of its filled states, over all its element's atoms, and its marks are the means around their 10% and 90% points. Its count includes its share of the bonds, so a formally empty shell has one too.", "Energies are from the Fermi level, and states are counted down to −17 eV. A shell may have gaps between its marks, so its centre is a mean and needn't be a level. Weight in a distant band can pull a mark far out, and the centre too.", "Densities of states are of both spins, and are converged to about 5%, except beside narrow peaks and in dips. Those at the Fermi level are averaged over about 0.1 eV, so beside a steep edge they take in its tail.", "The rest of the states lies in shells that aren't named, such as most elements' outer s, or in no orbital, as between the atoms. Most metals' empty p shells aren't projected on, so their neighbours' counts and shares take in part of that weight.", "These states are calculated without spin–orbit coupling, which would split Bi 6p and In 5p."], "values": {"filled_shells": {"In 5s": {"electrons_per_atom": 1.5, "centre_eV": -5.38, "lower_mark_eV": -8.2, "upper_mark_eV": -1.4}, "In 5p": {"electrons_per_atom": 2.8, "centre_eV": -2.93, "lower_mark_eV": -6.6, "upper_mark_eV": -0.6}, "Bi 6s": {"electrons_per_atom": 1.9, "centre_eV": -11.19, "lower_mark_eV": -12.9, "upper_mark_eV": -5.7}, "Bi 6p": {"electrons_per_atom": 3.9, "centre_eV": -3.22, "lower_mark_eV": -6.3, "upper_mark_eV": -0.8}}, "states_at_the_fermi_level_per_eV_per_atom": 0.39, "mean_states_per_eV_per_atom_in_ranges_from_the_fermi_level": {"−1.5 to 0 eV": 0.38, "−0.3 to 0 eV": 0.37, "0 to 0.3 eV": 0.42, "0 to 1.5 eV": 0.42}, "shares_at_the_fermi_level_percent": {"In 5p": 40, "Bi 6p": 18, "In 5s": 10, "Bi 6s": 1, "the rest": 31}, "states_at_the_fermi_level_per_eV_per_atom_of_its_element": {"In 5s": 0.12, "In 5p": 0.48, "Bi 6s": 0.027, "Bi 6p": 0.42}}, "structure": {"cell": {"a": 3.336, "c": 13.017}, "sites": [["Mg", "1a", 0, 0, 0], ["Mg", "2g", 0, 0, 0.3199], ["In", "2h", 0.5, 0.5, 0.1611], ["Bi", "1d", 0.5, 0.5, 0.5]], "relaxed_in": "r²SCAN", "starting_structure": "a calculated one from the Alexandria database"}, "ground_state": {"method": "r²SCAN", "program": "our DFT code", "energy_above_hull_meV_per_atom": 110, "magnetic_order": "none"}, "notes_on_the_results": {"notes": ["Within 1.5 eV of the Fermi level the density of states, per eV and atom and averaged over about 0.1 eV, is highest (0.48) at +1.10 eV. Within 1.5 eV of the Fermi level it is lowest (0.33) at −1.05 eV."]}, "run_times": {"this_property": ["Our DFT code, r²SCAN single point with density of states (6 atoms, 363 k-points, 2,000-point k-mesh for the density of states): 29 s on 4 vCPUs (AMD EPYC)."]}}